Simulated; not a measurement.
{"formula": "TaMo2", "space_group": "P4/mmm", "property": "relaxed structure and formation energy", "method": {"name": "r²SCAN", "program": "dft", "known_error": "On alloys and other crystals with few anions or none in our tests, it missed measured formation enthalpies by 0.05 eV per atom and volumes by 1.5% on average. Its competing phases and elements may have used any of our builds. Put on one zero, their energies agreed within 0.13 meV per atom in nine of ten, but about one magnetic run in fifty ended in another state."}, "notes": ["A learned potential took the relaxation's first steps, and DFT finished it. No distortion of lower symmetry was looked for, except any that an order of spins or orbitals brings, so the crystal may be unstable against one.", "The values with spin–orbit coupling rest on a further run, with no atom moved. All the others leave it out.", "The hull is built from a list of measured and predicted phases of these elements, in the same method. Most of those were relaxed by a learned potential and then loosely by DFT, which in a few left the potential's cell as it was.", "In our tests the cohesive energies of 22 transition metals missed by 0.4 eV per atom on average, and a compound carries its elements' errors in proportion.", "The states at the Fermi level are averaged over about 0.1 eV.", "A label such as Mo1 counts that element's sites, in the structure's order.", "The formation energy is relative to bcc Ta and bcc Mo."], "structure": {"cell": {"a": 3.193, "c": 9.596}, "sites": [["Ta", "2g", 0, 0, 0.3326], ["Mo", "1a", 0, 0, 0], ["Mo", "1d", 0.5, 0.5, 0.5], ["Mo", "2h", 0.5, 0.5, 0.1612]], "relaxed_in": "r²SCAN", "before_relaxation": {"source": "a calculated one from the Alexandria database", "space_group": "P4/mmm", "cell": {"a": 3.204, "c": 9.66}, "sites": [["Ta", "2g", 0, 0, 0.3324], ["Mo", "1a", 0, 0, 0], ["Mo", "1d", 0.5, 0.5, 0.5], ["Mo", "2h", 0.5, 0.5, 0.1614]]}}, "values": {"formation_energy_eV_per_atom": -0.163, "energy_above_hull_meV_per_atom": 19, "cohesive_energy_eV_per_atom": 6.57, "band_gap_eV": 0.0, "states_at_fermi_level_per_eV_per_atom": 0.44, "unenhanced_sommerfeld_coefficient_mJ_per_K2_per_mol_of_atoms": 1.03, "density_g_per_cm3": 12.66, "volume_Å3_per_atom": 16.31, "magnetic_order": "none", "formation_energy_with_spin_orbit_eV_per_atom": -0.17, "band_gap_with_spin_orbit_eV": 0.0, "states_at_fermi_level_with_spin_orbit_per_eV_per_atom": 0.44, "dimensions_of_bonding": 3, "is_polar": false, "nearest_neighbours_Å": {"Mo–Mo": 2.74, "Ta–Mo": 2.77}, "neighbours": {"Ta": "9 Mo (4 at 2.77, 4 at 2.79 and 1 at 3.19 Å) and 5 Ta (4 at 3.19 and 1 at 3.21 Å)", "Mo1": "12 Mo (8 at 2.74 and 4 at 3.19 Å) and 2 Ta at 3.19 Å", "Mo2": "8 Ta at 2.77 Å and 6 Mo (4 at 3.19 and 2 at 3.25 Å)", "Mo3": "10 Mo (4 at 2.74 and 6 at 3.09 to 3.25 Å) and 4 Ta at 2.79 Å"}, "lowest_mixture_of_other_formulas": [{"formula": "Ta3Mo7", "space_group": "Amm2", "share_of_atoms": 0.667, "formation_energy_eV_per_atom": -0.164, "structure_is_from": "our own calculations"}, {"formula": "Ta2Mo3", "space_group": "I4/mmm", "share_of_atoms": 0.333, "formation_energy_eV_per_atom": -0.199, "structure_is_from": "Alexandria"}], "energy_above_that_mixture_meV_per_atom": 12}, "notes_on_the_results": {"notes": ["The crystal lies 19 meV per atom above another structure of this formula, one from OQMD in space group I4/mmm. That structure has a formation energy of −0.182 eV per atom and 16.3 Å³ per atom, and is listed with 3 atoms in its primitive cell. On its own mesh of k-points, that structure's gap is zero in r²SCAN.", "No lower state came from starting with parallel spins."]}, "run_times": {"relaxation_and_ground_state": ["The learned potential PET-MAD, first guess at the structure, which DFT may not use (6 atoms): 15 s on 4 vCPUs (AMD EPYC).", "r²SCAN single point, 5 runs (6 atoms): from 8 s (324 k-points, light settings) to 15 s (968 k-points) on 4 vCPUs (Intel Xeon), summing to 62 s.", "r²SCAN relaxation (6 atoms, 384 k-points, 6 steps): 22 s on 4 vCPUs (Intel Xeon).", "r²SCAN relaxation (6 atoms, 968 k-points, 4 steps): 10 s on 16 vCPUs (Intel Xeon).", "r²SCAN single point with band energies (6 atoms, 432 k-points, bands at 234 k-points): 21 s on 4 vCPUs (Intel Xeon).", "r²SCAN single point with density of states (6 atoms, 243 k-points, 1,944-point k-mesh for the density of states): 21 s on 4 vCPUs (Intel Xeon).", "r²SCAN+SOC single point with density of states (6 atoms, 243 k-points, 1,944-point k-mesh for the density of states): 36 s on 16 vCPUs (Intel Xeon).", "Together these used 22 vCPU-minutes."]}}